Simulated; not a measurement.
{"formula": "Hf4Fe3Ru", "space_group": "P4/mmm", "property": "magnetic moments under pressure", "method": {"name": "r²SCAN, from cells of slightly less and more volume with the shape and atoms relaxed, at 0 K", "program": "dft", "known_error": "In our tests of r²SCAN on three strongly magnetic metals, the net moment's fall with pressure was within 12% of the measured one in two of them, but three times too small in YFe₂, and in 29 crystals whose d ln m/d ln V was 1 or more, another meta-GGA found no magnetic order in half, and typically differed by a factor of two in the rest."}, "notes": ["The values leave out spin–orbit coupling.", "The remaining notes are on the crystal's structure and ground state.", "r²SCAN puts the magnetic metals Cr, Fe and Co too low in energy beside many of their compounds, so one that has been made can seem unstable, most of all where that element is among its competing phases.", "r²SCAN can give a metal moments that are too large, or that the real one lacks, and can choose the wrong order."], "values": {"log_moment_slope_with_log_volume": 3.59, "hydrostatic_bulk_modulus_GPa": 169}, "structure": {"cell": {"a": 3.174, "c": 12.56}, "sites": [["Hf", "2g", 0, 0, 0.1232], ["Hf", "2g", 0, 0, 0.3697], ["Fe", "1c", 0.5, 0.5, 0], ["Fe", "2h", 0.5, 0.5, 0.2475], ["Ru", "1d", 0.5, 0.5, 0.5]], "relaxed_in": "r²SCAN", "starting_structure": "a calculated one from the Alexandria database"}, "ground_state": {"method": "r²SCAN", "program": "dft", "energy_above_hull_meV_per_atom": 48, "magnetic_order": "antiferromagnetic"}, "notes_on_the_results": {"notes": ["With 2% less and more volume (steps of 0.02 in ln V), and the shape and atoms relaxed, in the same magnetic order, the pressure changes by +3.53 and −3.23 GPa, which is a bulk modulus of 169 GPa. Each 1% of volume changes a by 0.33% and c by 0.33%.", "The integral of the spin density's size, which is 0.56 μB per atom, changes by −7.02% when squeezed and by +7.34% when stretched, so d ln m/d ln V is 3.59."]}, "run_times": {"this_property": ["r²SCAN relaxation in a fixed cell, 5 runs (16 atoms, 338 k-points, spin-polarised): from 84 s (2 steps) to 2.4 min (3 steps) on 16 vCPUs (AMD EPYC), summing to 9.3 min."]}}